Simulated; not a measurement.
{"formula": "TlAsF6", "space_group": "R-3", "property": "Seebeck coefficient against doping and temperature", "of": {"carriers": "electrons"}, "method": {"name": "Boltzmann equation at a constant relaxation time, on r²SCAN's bands with spin–orbit coupling", "program": "The DFT code and BoltzTraP2 26.3.1", "known_error": "In our only tests with gaps over 1 eV in r²SCAN, on three oxides and TiCoSb, whose gaps reach 2.2 eV, it fell short of all 14 measured coefficients, typically by a third."}, "notes": ["BoltzTraP2 interpolated the bands from 347 k-points that symmetry leaves distinct, and misses further points near the edges by about 1 meV.", "Each mass is that of one parabolic band with as many electrons and the same conductivity or Seebeck coefficient.", "The values without an axis are for grains of all orientations side by side.", "While one sign of carrier conducts, the coefficient depends on how the relaxation time changes with energy, and not on its length. The second set of values has scattering in proportion to the density of states, which in doped crystals missed measurements by more, nearly always falling short, and sometimes had the wrong sign.", "The highest power factor is sought among the dopings of 10¹⁷ to 10²¹ per cm³ that give the coefficient the carriers' own sign, and leave the Fermi level within 0.5 eV of the gap.", "Doping only moves the Fermi level in the static crystal's bands, which is crude at 10²¹ per cm³. Phonon drag and polarons are left out, and whether the crystal can be so doped or so heated isn't calculated.", "The remaining notes are on the crystal's structure and ground state.", "Without spin–orbit coupling, the gap in r²SCAN of a halide of Tl or Pb is typically about 10% too narrow.", "With spin–orbit coupling a gap in r²SCAN is usually too narrow, so it needn't be nearer the real one than the gap without."], "values": {"net_doping_per_cm3": [1e+18, 1e+19, 1e+20, 1e+21], "seebeck_coefficient_microvolt_per_K": {"300 K": [-579, -382, -194, -61], "600 K": [-673, -475, -280, -113], "900 K": [-728, -529, -333, -152]}, "seebeck_coefficient_with_scattering_by_density_of_states_microvolt_per_K": {"300 K": [-524, -328, -146, -26], "600 K": [-613, -416, -222, -58], "900 K": [-665, -466, -270, -92]}, "seebeck_coefficient_by_axis_microvolt_per_K": {"a": {"300 K": [-580, -383, -195, -62], "600 K": [-675, -477, -283, -117], "900 K": [-732, -534, -337, -156]}, "c": {"300 K": [-576, -378, -190, -54], "600 K": [-663, -465, -270, -97], "900 K": [-711, -513, -316, -131]}}, "conductivity_over_relaxation_time_1e18_per_ohm_m_s": {"300 K": [0.03, 0.3, 3.0, 26], "600 K": [0.028, 0.28, 2.7, 24], "900 K": [0.024, 0.24, 2.4, 21]}, "conductivity_over_relaxation_time_by_axis_1e18_per_ohm_m_s": {"a": {"300 K": [0.035, 0.35, 3.4, 31], "600 K": [0.032, 0.32, 3.2, 28], "900 K": [0.029, 0.29, 2.9, 26]}, "c": {"300 K": [0.021, 0.21, 2.0, 16], "600 K": [0.018, 0.18, 1.8, 14], "900 K": [0.015, 0.15, 1.5, 12]}}, "fermi_level_above_the_conduction_band_bottom_eV": {"300 K": [-0.11, -0.05, 0.02, 0.17], "600 K": [-0.28, -0.16, -0.03, 0.15], "900 K": [-0.47, -0.29, -0.11, 0.12]}, "conductivity_mass_in_electron_masses": {"300 K": [0.93, 0.93, 0.95, 1.1], "600 K": [1.0, 1.0, 1.0, 1.2], "900 K": [1.2, 1.2, 1.2, 1.3]}, "seebeck_mass_in_electron_masses": {"300 K": [1.9, 1.9, 2.0, 2.1], "600 K": [2.0, 2.0, 2.0, 2.1], "900 K": [2.0, 2.0, 2.0, 2.1]}, "highest_power_factor_over_relaxation_time_1e10_W_per_m_K2_s": {"300 K": 12, "600 K": 32, "900 K": 49}, "doping_at_that_power_factor_per_cm3": {"300 K": 2e+20, "600 K": 6e+20, "900 K": 9e+20}, "seebeck_coefficient_at_that_power_factor_microvolt_per_K": {"300 K": -137, "600 K": -144, "900 K": -160}, "gap_of_these_bands_eV": 5.34}, "structure": {"cell": {"a": 7.471, "c": 7.524}, "sites": [["Tl", "3a", 0, 0, 0], ["As", "3b", 0, 0, 0.5], ["F", "18f", 0.0585, 0.2118, 0.635]], "relaxed_in": "r²SCAN", "starting_structure": "a calculated one from the Materials Project"}, "ground_state": {"method": "r²SCAN", "program": "dft", "energy_above_hull_meV_per_atom": 0, "magnetic_order": "none"}, "notes_on_the_results": {"notes": ["The bands have a gap of 5.34 eV, against a gap of 5.45 eV without spin–orbit coupling.", "Within 0.3 eV of their bottom, the conduction bands have minima at the zone-boundary point k = (0.5, 0, 0.5) (3 valleys). Here k is in the reciprocal axes of the conventional cell. Valleys with a barrier of under 15 meV between them count as one."]}, "run_times": {"this_property": ["r²SCAN+SOC single point with band energies, 3 runs (8 atoms, 81 k-points): from 5 s (bands at 56 k-points) to 26 s (bands at 271 k-points) on 16 vCPUs, summing to 43 s.", "BoltzTraP2, band interpolation and Boltzmann transport (8 atoms, 2 bands, 347 irreducible k-points): 5 s on 4 vCPUs (AMD EPYC).", "BoltzTraP2, band interpolation and search for valleys (8 atoms, 2 bands, 347 irreducible k-points): 3 s on 4 vCPUs (AMD EPYC).", "Together these used 12 vCPU-minutes."]}}